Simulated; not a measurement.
{"formula": "Na2U(PO4)2", "space_group": "P-3", "property": "magnetic ground state among collinear orders", "method": {"name": "r²SCAN+U (U = 1 eV on uranium)", "program": "dft", "known_error": "On oxides and halides of Ce and uranium we have tested it on only two measured magnets, which are too few to give its error."}, "notes": ["The moments are spins alone, and a site's is that within a sphere whose radius is about 0.4 of its atom's shortest bond.", "The values with spin–orbit coupling rest on a further run, with no atom moved and the spins started along c. All the others leave it out. A small change in an actinide's spin doesn't show that the coupling matters little.", "The moments on uranium are the spins alone, without the orbital moment, which opposes the spin and is usually as large or larger. The real moments on uranium, and their order, may be quite different, or they may vanish.", "In our tests on UO₂, CeO₂ and CeF₃, the gap in r²SCAN+U was about 1 to 3 eV too narrow (against the measured gaps in Chen and Kaltsoyannis, J. Phys. Chem. C 126, 11426, 2022; Lukens et al., Chemical Science, 2023; and Itoh et al., Journal of Luminescence, 2009).", "With spin–orbit coupling a gap in r²SCAN+U is usually too narrow, so it needn't be nearer the real one than the gap without."], "caution": "Some of these results are doubtful; see the notes after them.", "structure": {"cell": {"a": 5.055, "c": 8.717}, "sites": [["Na", "2d", "1/3", "2/3", 0.3506], ["U", "1a", 0, 0, 0], ["P", "2d", "1/3", "2/3", 0.7755], ["O", "2d", "1/3", "2/3", 0.6038], ["O", "6g", 0.0488, 0.3771, 0.84]], "relaxed_in": "r²SCAN+U (U = 1 eV on uranium)", "starting_structure": "a calculated one, made by putting other elements into a structure from the Materials Project or the Crystallography Open Database and relaxing it with the learned potential PET-OMat"}, "values": {"magnetic_order": "ferromagnetic", "kind_of_order_is_decided_in_this_method": false, "net_moment_μB_per_formula_unit": 2.0, "magnetisation_T": 0.12, "site_moments_μB": {"U": 1.72}, "with_spin_orbit": {"sizes_of_spin_moments_μB": {"U": 1.62}, "net_spin_moment_μB_per_formula_unit": 1.9}, "without_it_on_the_same_k_points": {"sizes_of_spin_moments_μB": {"U": 1.72}, "net_spin_moment_μB_per_formula_unit": 2.0}, "list_of_orders": [{"order": "spins opposed in none of the U–U pairs at 5.05 Å and all at 8.72 Å", "energy_meV_per_magnetic_atom": -0.3}, {"order": "spins opposed in 2/3 of the U–U pairs at 5.05 Å and all at 8.72 Å", "energy_meV_per_magnetic_atom": -0.2}, {"order": "spins opposed in 2/3 of the U–U pairs at 5.05 Å and none at 8.72 Å", "energy_meV_per_magnetic_atom": -0.1}, {"order": "parallel spins", "energy_meV_per_magnetic_atom": 0}]}, "ground_state": {"method": "r²SCAN+U", "program": "dft", "energy_above_hull_meV_per_atom": 9}, "notes_on_the_results": {"notes": ["By their coarse meshes of k-points, the list's energies can be several meV off.", "The lowest orders that were compared lie within 1 meV per magnetic atom of each other, so in this method the crystal would order only below about 10 K, if at all, unless other pairs of spins couple more strongly.", "The magnetic order is undecided, since the lowest states are too close to rank with confidence. One of them has opposed spins and no net moment, and the values are for another.", "This is the lowest state found from five collinear starts. The list's distances and energies, per U, are from rougher runs with fewer k-points, on the structure relaxed from parallel spins. With the full k-points, and relaxed only where that promised a gain, the best other state lies within 0.1 meV per U of it. The list leaves out the state without moments, which lies at +1099.", "The electrons with a U may settle in several states, and this is the lowest that a search found in this cell."]}}